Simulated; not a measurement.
{"formula": "Ba2PdAu4Ge3", "space_group": "P-4m2", "property": "Bader charges", "method": {"name": "r²SCAN, with Bader's analysis of the density", "program": "our DFT code", "known_error": "In our tests on over 100 crystals, our DFT code's and VASP's mean charges of an element differed by 0.01 e in the median, and by about 0.3 e at most, in perchlorates, where our DFT code's match a calculation with all the electrons."}, "notes": ["Sites are numbered by element in the order of the structure's list, and are given only where an element's atoms differ by 0.05 e or more.", "A Bader charge is not an oxidation state: in a salt it's usually smaller, and in an alloy it also counts how the atoms share the space.", "Our own script averages the atoms' charges, and gives any maximum of the density on a bond between two like atoms of a non-metal or metalloid to those atoms.", "Electrons between the atoms, as in an electride, count as an atom's unless the density has a maximum there.", "The values leave out spin–orbit coupling."], "values": {"mean_charges_e": {"Ba": 1.34, "Pd": -0.27, "Au": -0.7, "Ge": 0.13}, "charges_of_unlike_sites_e": {"Au1": -0.64, "Au2": -0.65, "Au3": -0.75, "Ge1": 0.07, "Ge2": 0.16}, "mean_basin_volumes_Å3": {"Ba": 25.0, "Pd": 20.3, "Au": 24.8, "Ge": 19.1}}, "structure": {"cell": {"a": 4.637, "c": 10.546}, "sites": [["Ba", "2g", 0, 0.5, 0.2437], ["Pd", "1a", 0, 0, 0], ["Au", "1c", 0.5, 0.5, 0.5], ["Au", "1d", 0, 0, 0.5], ["Au", "2g", 0, 0.5, 0.8689], ["Ge", "1b", 0.5, 0.5, 0], ["Ge", "2g", 0, 0.5, 0.623]], "relaxed_in": "r²SCAN", "starting_structure": "a calculated one from the Alexandria database"}, "ground_state": {"method": "r²SCAN", "program": "our DFT code", "energy_above_hull_meV_per_atom": 91, "magnetic_order": "none"}, "run_times": {"this_property": ["Our DFT code, r²SCAN single point with Bader charges (10 atoms, 384 k-points): 41 s on 4 vCPUs (Intel Xeon)."]}}